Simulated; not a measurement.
{"title": "an adsorbed ReO₃ taking F from the terrace, and leaving as ReO₃F, on Re(0001) with 9 F on the cell's terrace", "sort": "a metal adatom's uptake of a ligand, and its desorption", "process": "chemical etching, by neutral molecules or atoms in a vacuum, with no ions, light or solvent", "equation": "*ReO₃ + *F → ReO₃F(g)", "notation": "A star marks an atom or group that is bound to the metal, and (g) one molecule in the gas. The adatom is written with every ligand that touches it, whether or not that also touches the terrace.", "surface": "Re(0001), with one Re adatom as *ReO₃, and 9 further F on the terrace in each cell (8.6 per nm²). A learned potential relaxed 240 arrangements, and DFT 3 of the lowest that have just those ligands on the adatom, a further F near it and a whole terrace. The lowest that kept those ligands and the terrace in DFT began the search for paths. But the energies count from a form that r²SCAN+rVV10 puts about 0.11 eV lower. It came from a later check, which compared the minima that DFT had already met with any new ones that a learned potential proposed and DFT relaxed, with the further F at any distance. Another may be lower still.", "series": [{"series": "A metal's adatom takes a ligand from the terrace and desorbs (the element that it takes: F; the atoms of that element that it already has: 0; its other ligands, which are O atoms: 3; the atoms of that element on the cell's terrace: 9)", "what_changes": "the metal and its face", "here": "Re on Re(0001)"}, {"series": "A metal's adatom takes a ligand from the terrace and desorbs (the metal and its face: Re on Re(0001); the element that it takes: F; the atoms of that element that it already has: 0; its other ligands, which are O atoms: 3)", "what_changes": "the atoms of that element on the cell's terrace", "here": 9}], "method": {"slab": "The slab was cut from the bulk crystal, with 4 atomic layers. The lowest 2 are held at the bulk's places. For this record DFT relaxed all but the 32 held atoms of the slab's 77 (Re₆₅O₃F₉), in a periodic cell of 11.01 by 11.01 Å at 120° (1.05 nm²) that is 22.5 Å high.", "dft": "Plane-wave PAW DFT, with a cutoff of 570 eV (around which the plane waves fade out), a 3×3 mesh of k-points centred on Γ, Gaussian smearing of 0.2 eV and a dipole correction. Each gas is one molecule in a box, at the same cutoff. Structures were converged on r²SCAN+rVV10's own forces, to 0.03 eV/Å unless a doubt says otherwise, by our optimiser, in which a learned potential only chooses the next point. Each energy is then a single point with a search for lower electronic states, magnetic ones included. The values in rev-vdW-DF2 and RPBE are such single points on r²SCAN+rVV10's structures, and not those methods' own minima or saddles. RPBE has no dispersion term, so can put a state that dispersion binds, as it does a large adsorbed molecule, far too high.", "search": "Paths were searched with the potential PET-MAD (PET-MAD-S 1.6, learned from r²SCAN without spin), with D3(BJ) added. From 8 choices of reacting atoms it relaxed 480 poses with the bonds half made, tried to climb from 59 of them to saddles, and drove the bonds from 40 other starts, and found 77 paths, repeats included. The choices were of these sorts: with F pulled along the terrace; with F pulled off the terrace. 5 of the lowest paths were then tried in DFT. The record gives the lowest, preferring those without side reactions. Each saddle has a negative curvature in DFT, and was followed down on both sides. A lower path, or another reaction altogether, may exist. Beside those counts, a second search from 76 new starts, with another learned potential, offered DFT two further paths. A further search with the first potential set a terrace's F down all around the group, and pulled it in from 8 places where it came to rest. That gave no path, or none that looked clearly better, for DFT to follow.", "zero_point_terms": "They are harmonic, from the vibrations of 9 atoms at and around the reacting bonds, with all the others held.", "warnings": "The optimiser's points go through the program's interface for dynamics, which can warn of a trajectory's energy whenever the search jumps to an unrelated structure. A real change of electronic state at a given structure shows against its single point, and is then listed as a doubt."}, "known_errors": ["This sort of step hasn't been checked against measurements. In a related check of 14 measured bonds of H, O, Cl and I atoms to metals, r²SCAN+rVV10 overbound by a mean 12% (28% in the four with a halogen), where RPBE erred by 5%.", "In 25 such steps whose site and path were searched again, from other seeds and harder, the barrier moved by a mean 0.09 eV (16%). It fell by 0.1 to 0.2 eV in four, and rose by 0.1 to 0.5 eV in six. ", "Energies are electronic ones, extrapolated to no smearing, with no zero-point, thermal or entropy terms and no spin–orbit coupling. They hold for this slab and coverage, and the slab's size wasn't varied for this case.", "The adatom stands for one that a step edge, an ion or earlier etching has supplied, and the cost of making it isn't included. Real metals often etch through a thicker reacted layer, or as dimers and trimers, which weren't calculated."], "doubts": ["Some of these results are doubtful; see the notes after them."], "reacting_bonds": {"mechanism_searched": "The adatom binds one more F, which may also stay bound to the terrace. The path ends at the adsorbed ReO₃F, if that has a minimum, and the desorption is then given only as an energy.", "bonds_to_form": ["Re65–F72"], "bonds_free_to_break_or_stay": ["Re63–F72", "Re62–F72"]}, "outcome": "One saddle was found on the path. The step's largest rise is from the surface before the step to the products apart. Another ligand's bond also changes on the way, so the path isn't that of this uptake alone. The barrier counts from before a move of 1.8 Å to the path's start, whose own saddle wasn't located. At the path's end the new ligand is on 1 terrace atom.", "values": [{"quantity": "barrier, on a path with further reactions", "definition": "The energy of the saddle less that of the surface before the step. The path itself starts 0.44 eV above the latter, and no barrier between those two was calculated.", "eV": {"r²SCAN+rVV10": 1.11, "rev-vdW-DF2": 0.61, "RPBE": 0.24}, "agreement": "The slab's 2 methods with dispersion span 0.50 eV, or 45% of r²SCAN+rVV10's value.", "zero_point_term_to_add_eV": {"r²SCAN+rVV10": -0.03}}, {"quantity": "reverse barrier, with further reactions", "definition": "The energy of the saddle less that of the path's end. It isn't that of the equation as written, since other bonds have changed too (in the path's end, Re65–O67 parted).", "eV": {"r²SCAN+rVV10": 0.95, "rev-vdW-DF2": 0.93, "RPBE": 0.89}, "agreement": "The slab's 2 methods with dispersion span 0.02 eV, or 2% of r²SCAN+rVV10's value.", "zero_point_term_to_add_eV": {"r²SCAN+rVV10": -0.03}}, {"quantity": "largest rise", "definition": "Each method's own largest rise from one state to a later one, between the reactants and the products, among the states that it calculated. In r²SCAN+rVV10 it's from the surface before the step to the products apart.", "eV": {"r²SCAN+rVV10": 2.59, "rev-vdW-DF2": 2.66, "RPBE": 1.59}, "agreement": "The slab's 2 methods with dispersion span 0.07 eV, or 3% of r²SCAN+rVV10's value.", "zero_point_term_to_add_eV": {"r²SCAN+rVV10": 0.0}}, {"quantity": "reaction energy", "definition": "The energy of the products apart less that of the surface before the step. It's negative where the step releases energy. The surface after is the lowest of 4 relaxed forms.", "eV": {"r²SCAN+rVV10": 2.59, "rev-vdW-DF2": 2.34}, "zero_point_term_to_add_eV": {"r²SCAN+rVV10": 0.0}}, {"quantity": "reaction energy before anything leaves, with further reactions", "definition": "The energy of the path's end less that of the surface before the step. The path's end may not be the adsorbed product's lowest form. It isn't that of the equation as written, since other bonds have changed too (in the path's end, Re65–O67 parted).", "eV": {"r²SCAN+rVV10": 0.16, "rev-vdW-DF2": -0.32, "RPBE": -0.65}, "agreement": "The slab's 2 methods with dispersion disagree on the sign, and span 0.48 eV, or 300% of r²SCAN+rVV10's value. RPBE, without dispersion, has the opposite sign to r²SCAN+rVV10.", "zero_point_term_to_add_eV": {"r²SCAN+rVV10": 0.0}}, {"quantity": "desorption energy of what leaves, with further reactions", "definition": "The energy of the products apart less that of the path's end. It includes the surface's relaxation afterwards, and no barrier to it was searched for. The path's end may not be the adsorbed product's lowest form. It isn't that of the equation as written, since other bonds have changed too (in the path's end, Re65–O67 parted).", "eV": {"r²SCAN+rVV10": 2.43, "rev-vdW-DF2": 2.66, "RPBE": 1.59}, "agreement": "The slab's 2 methods with dispersion agree on the sign, and span 0.23 eV, or 9% of r²SCAN+rVV10's value. RPBE, without dispersion, has the same sign as r²SCAN+rVV10.", "zero_point_term_to_add_eV": {"r²SCAN+rVV10": 0.0}}, {"quantity": "reaction energy to the lowest adsorbed product found", "definition": "The energy of the lowest adsorbed product found, less that of the surface before the step. It came from a later check, which compared the minima that DFT had already met with any new ones that a learned potential proposed and DFT relaxed. No path to it is given. In it the adatom is on 3 terrace atoms, and has O at 1.81 Å (on 1 terrace atom), O at 1.81 Å (on 1 terrace atom), O at 1.82 Å (on 1 terrace atom) and F at 1.91 Å (clear of the terrace).", "eV": {"r²SCAN+rVV10": -0.15, "rev-vdW-DF2": 0.1}}, {"quantity": "desorption energy from the lowest adsorbed product found", "definition": "The energy of the products apart less that of this adsorbed product. No barrier to it was searched for.", "eV": {"r²SCAN+rVV10": 2.74, "rev-vdW-DF2": 2.24}}], "notes": ["In the surface after the step the other adsorbed F atoms are in the lowest arrangement that was relaxed for this record, so the energies to the gas include their rearranging."], "states": {"about": "All of these are r²SCAN+rVV10's, unless a key names another method. An atom's number is its place in the cell, and a bonded neighbour is any atom within about 1.3 times the sum of the covalent radii, which at a saddle can be a mere contact. Energies count from the surface before the step, with any arriving gas far away. An imaginary wavenumber is from DFT's curvature along a direction that the optimiser's model gave, so its size is a lower limit. Where a molecule has no bound empty level, its LUMO is a state of its box. A d band's centre is taken from 10 eV below the Fermi level to 5 eV above. The dipole is the whole cell's, and is positive where its positive end is on top.", "in_order": [{"state": "the surface before the step", "is": "a minimum", "energy_eV": 0.0, "lengths_Å": {"Re65–F72": 4.22, "Re63–F72": 2.18, "Re62–F72": 2.17}, "bonded_neighbours_Å": {"Re62": "F73 2.17, F72 2.17, 9 Re at 2.60 to 2.91", "Re63": "F76 2.17, F72 2.18, 9 Re at 2.53 to 2.91", "Re65": "O66 1.70, O68 1.80, O67 1.80, Re54 2.55, Re55 2.77, Re59 2.78", "F72": "Re62 2.17, Re63 2.18, Re58 2.24"}, "bader_charges_e": {"Re62": 0.39, "Re63": 0.42, "Re65": 1.96, "F72": -0.67}, "work_function_eV": 6.04, "d_band_centres_from_the_fermi_level_eV": {"Re62": -1.04, "Re63": -0.87, "Re65": -1.28}, "dipole_e_Å": -0.44}, {"state": "the path's start", "is": "a minimum", "energy_eV": 0.44, "lengths_Å": {"Re65–F72": 3.47, "Re63–F72": 2.18, "Re62–F72": 2.19}, "other_bonds_since_the_reactants": "Re50–O67, Re52–F76, Re52–F77, Re54–O67, Re55–F69, Re56–F77, Re58–Re65 and Re61–F73 formed, and Re49–F77, Re50–F70, Re51–F73, Re53–F71, Re55–Re65, Re56–F74, Re57–F69, Re58–F71 and 1 more parted"}, {"state": "the saddle", "is": "a saddle", "energy_eV": 1.11, "lengths_Å": {"Re65–F72": 2.41, "Re63–F72": 2.72, "Re62–F72": 2.83}, "angles_deg": {"Re63–F72–Re65": 106, "Re62–F72–Re65": 141}, "imaginary_wavenumber_per_cm": 204, "bonded_neighbours_Å": {"Re62": "F73 2.11, 9 Re at 2.58 to 2.88", "Re63": "9 Re at 2.49 to 2.80", "Re65": "O66 1.70, O68 1.82, O67 1.96, F72 2.41, Re54 2.56, Re58 2.62, Re59 2.81", "F72": "Re58 2.07, Re65 2.41"}, "bader_charges_e": {"Re62": 0.32, "Re63": 0.19, "Re65": 1.9, "F72": -0.67}, "work_function_eV": 6.64, "dipole_e_Å": -0.8, "other_bonds_since_the_reactants": "Re52–F76, Re52–F77, Re54–O67, Re55–F69, Re56–F77, Re58–Re65 and Re61–F73 formed, and Re49–F77, Re50–F70, Re50–F73, Re51–F73, Re53–F71, Re55–Re65, Re56–F74, Re57–F69 and 3 more parted"}, {"state": "the path's end", "is": "a minimum", "energy_eV": 0.16, "lengths_Å": {"Re65–F72": 1.92, "Re63–F72": 3.49, "Re62–F72": 3.38}, "bonded_neighbours_Å": {"Re62": "F73 2.29, 9 Re at 2.58 to 2.79", "Re63": "9 Re at 2.56 to 2.76", "Re65": "O66 1.69, O68 1.79, F72 1.92, Re54 2.61, Re58 2.68, Re59 2.82", "F72": "Re65 1.92, Re58 2.29"}, "bader_charges_e": {"Re62": 0.22, "Re63": 0.14, "Re65": 1.82, "F72": -0.62}, "work_function_eV": 6.4, "dipole_e_Å": -0.66, "other_bonds_since_the_reactants": "Re50–O67, Re52–F76, Re52–F77, Re54–O67, Re55–F69, Re56–F77, Re58–Re65 and Re61–F73 formed, and Re49–F77, Re50–F70, Re51–F73, Re53–F71, Re55–Re65, Re56–F74, Re57–F69, Re58–F71 and 3 more parted"}, {"state": "the surface after the step", "is": "a minimum", "bonded_neighbours_Å": {"Re62": "F73 2.23, 9 Re at 2.60 to 2.88", "Re63": "F70 2.23, 9 Re at 2.60 to 2.88"}, "bader_charges_e": {"Re62": 0.19, "Re63": 0.19}, "work_function_eV": 5.05, "dipole_e_Å": 0.16}, {"state": "the leaving gas", "is": "a molecule of ReO₃F", "lengths_Å": {"Re65–F72": 1.84}, "bonded_neighbours_Å": {"Re65": "O68 1.69, O67 1.69, O66 1.69, F72 1.84", "F72": "Re65 1.84"}, "bader_charges_e": {"Re65": 2.93, "F72": -0.59}, "homo_lumo_gap_eV": {"r²SCAN+rVV10": 4.9}}]}, "structures": {"about": "Positions in Å of the reacting groups and the atoms that hold them, with the vacuum along +z. The minima and saddles are r²SCAN+rVV10's. The slab is periodic in its plane, so two bonded atoms may be printed a cell apart.", "the path's start": "Re50 -0.05 3.15 12.67; Re54 2.71 3.11 12.50; Re55 1.41 5.62 12.65; Re58 5.38 3.12 12.70; Re59 4.14 5.59 12.64; Re62 8.31 3.15 12.57; Re63 6.88 5.66 12.62; Re65 3.50 3.84 14.78; O66 3.92 2.67 15.93; O67 1.56 3.96 13.99; O68 4.23 5.47 14.74; F72 6.89 3.98 14.02", "the saddle": "Re50 -0.01 3.23 12.46; Re54 2.73 3.16 12.62; Re55 1.48 5.61 12.81; Re58 5.43 3.12 12.78; Re59 4.19 5.63 12.60; Re62 8.32 3.13 12.67; Re63 6.89 5.48 12.46; Re65 3.90 3.87 14.77; O66 4.06 2.75 16.03; O67 2.01 4.09 14.31; O68 4.27 5.65 14.67; F72 6.30 3.82 14.53", "the path's end": "Re50 -0.04 3.17 12.59; Re54 2.79 3.14 12.69; Re55 1.38 5.63 12.59; Re58 5.59 3.11 12.69; Re59 4.16 5.58 12.67; Re62 8.32 3.18 12.54; Re63 6.88 5.53 12.50; Re65 4.13 3.77 14.84; O66 3.14 2.88 15.89; O67 1.32 4.00 13.79; O68 3.96 5.55 14.76; F72 5.96 3.22 14.95"}, "notes_on_the_results": {"doubts": ["The path's start lies 0.44 eV above the surface before the step. No path up to it was converged, so a higher saddle may lie there.", "By the saddle, Re56–F77 formed too. The equation doesn't show that, and the energies include it.", "By the path's end, Re65–O67 parted too. The equation doesn't show that, and the energies include it."]}, "run_times": ["search for an adatom's site with the learned potential PET-MAD and D3(BJ), 2 runs (77 atoms): 884 to 1,327 s each on 16 vCPUs (AMD EPYC).", "r²SCAN+rVV10 relaxation, with the learned potential PET-MAD choosing the steps, 14 runs (72 to 77 atoms): 154 to 1,484 s each on 16 vCPUs (AMD EPYC, AMD EPYC 9755, Intel Xeon).", "r²SCAN+rVV10 single point, with a search for lower electronic states, 17 runs (72 to 77 atoms): 587 to 1,903 s each on 16 vCPUs (AMD EPYC, AMD EPYC 9755, Intel Xeon).", "r²SCAN+rVV10 relaxations of a molecule in the DFT code, from several shapes and spins (5 atoms): 506 s on 8 vCPUs (Intel Xeon).", "starts for a second search with the learned potential PET-MAD and D3(BJ), 2 runs (77 atoms): 542 to 545 s each on 8 vCPUs (AMD EPYC).", "searches for saddles and their ends with a learned potential, and not DFT, 2 runs (77 atoms): 64 to 80 s each on one shared H100.", "single points on a second search's paths with the learned potential PET-MAD and D3(BJ), 2 runs (77 atoms): 232 to 242 s each on 4 vCPUs (AMD EPYC).", "search for the step's paths with the learned potential PET-MAD and D3(BJ), 2 runs (77 atoms): 2,197 to 5,238 s each on 16 vCPUs (AMD EPYC).", "r²SCAN+rVV10 search for saddles and their ends in the DFT code, with the learned potential PET-MAD choosing the steps (77 atoms): 7,797 s on 16 vCPUs (Intel Xeon).", "relaxations with the learned potential PET-MAD and D3(BJ) (72 atoms): 492 s on 8 vCPUs (AMD EPYC).", "r²SCAN+rVV10 relaxation of a molecule in the DFT code, with the learned potential PET-MAD choosing the steps, 2 runs (5 atoms): 43 to 65 s each on 8 vCPUs (Intel Xeon).", "r²SCAN+rVV10 single point of a molecule in the DFT code, with a search for lower electronic states, 2 runs (5 atoms): 58 to 85 s each on 8 vCPUs (Intel Xeon).", "rev-vdW-DF2 single point of a molecule in the DFT code, with a search for lower electronic states (5 atoms): 48 s on 8 vCPUs (Intel Xeon).", "RPBE single point of a molecule in the DFT code, with a search for lower electronic states (5 atoms): 27 s on 8 vCPUs (Intel Xeon).", "rev-vdW-DF2 single point, with a search for lower electronic states, 2 runs (77 atoms): 655 to 658 s each on 16 vCPUs (AMD EPYC 9755).", "RPBE single point, with a search for lower electronic states, 2 runs (77 atoms): 460 to 596 s each on 16 vCPUs (AMD EPYC 9755, Intel Xeon 6975P-C).", "rev-vdW-DF2 single points on 3 structures in the DFT code, with a search for lower electronic states (77 atoms): 2,159 s on 16 vCPUs (AMD EPYC 9755).", "RPBE single points on 3 structures in the DFT code, with a search for lower electronic states (77 atoms): 2,194 s on 16 vCPUs (AMD EPYC 9755).", "r²SCAN+rVV10 force constants by finite differences in the DFT code, 4 runs (72 to 77 atoms): 1,589 to 3,835 s each on 16 vCPUs (AMD EPYC, AMD EPYC 9755, AMD EPYC 9R45).", "r²SCAN+rVV10 force constants by finite differences in the DFT code (5 atoms): 272 s on 8 vCPUs (Intel Xeon).", "search for paths from an adatom's other sides with the learned potential PET-MAD and D3(BJ) (77 atoms): 2,032 s on 16 vCPUs (AMD EPYC)."]}